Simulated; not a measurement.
{"material": "amorphous Ta₂Zr₂O₉ on Ge₇Sn", "family": "amorphous insulators on silicon, germanium and other cubic channels", "design": {"channel": "Ge7Sn", "host": "Ta", "guest": "Zr", "share": 0.5, "nitrogen": 0}, "what": "one periodic stack of amorphous Ta₂Zr₂O₉ and Ge₇Sn(001), with two interfaces", "formula": "Sn12Ta20Zr20Ge76O106", "method": "A stack is periodic, with two abrupt interfaces on Ge₇Sn(001), and has no native oxide, interlayer, hydrogen or fixed charge. The insulator has just enough extra anions to take the electrons of the faces' cut bonds. The channel is an unstrained, ordered cell of eight atoms, and not a random alloy. The insulator was melted and quenched between the faces by the learned potential PET-MAD, with every mass set to 25 u, under restraints that keep the channel whole, its back bonds free of anions, the anions apart and the film unpolarised. Then r²SCAN relaxed it for up to about eight steps at one k-point, with the channel's inner planes held, and lined up the two sides by the potentials at their atoms. The insulator's edges are medians over 6 cells of the glass alone, which PET-MAD quenched and r²SCAN relaxed. They are from PBE0 with 1/ε∞ of exact exchange, in one snapshot of PET-MAD's zero-point and 300 K vibrations. The channel's edges are HSE06's at r²SCAN's lattice, with the valence edge raised as spin–orbit coupling raises r²SCAN's. The code is our DFT code, but for the channel's lattice and spin–orbit shift and the glass's ε∞, which are VASP's.", "check_against_measurements": {"summary": "This method failed its check, against internal photoemission from one group on 12 channels and photoemission from seven groups on silicon. Between channels, a change in the insulator's conduction edge over the channel's valence edge was 0.68 eV off (root mean square), where 0.5 was allowed and predicting no change gives 0.70. A change of insulator was 0.69 eV off for electrons, against 0.64, and 0.87 for holes, against 0.92. Without silica, both were about twice as far off as predicting no change. Against internal photoemission, the conduction edges of insulators other than silica lay 0.5 eV too low on silicon, on average, and 0.5 eV too high on germanium. Barriers for holes were 0.7 eV too high on average, and Al₂O₃'s and HfO₂'s on silicon 0.9 to 2.3 eV too high. Nine of the alloy channels weren't compared, SiGe among them. The channel's gap, which the barrier for electrons subtracts, is unchecked, as are the density, the permittivity and the bonds.", "properties": {}}, "caveats": ["The potential feels no long-range field, and it sets where the ions near the interface end up, and so the interface's dipole. Melting eight pairs again in r²SCAN moved their mean barriers by up to 0.7 eV, and the standard errors leave that out.", "A stack has a gap if r²SCAN gives it over 0.3 eV at its one k-point. The others are averaged in, and the mean is unsound if they are the majority.", "By our own rule, a cell is partly crystallised if its cations' strongest Bragg peak is over half a perfect crystal's. Glassy ones have 0.15 to 0.4 of it, and some lie between.", "The hybrid's gaps of these glasses can miss those of real films by about 2 eV either way. Silica's is 9.9 eV against a measured 8.9 (Afanas'ev and Stesmans, 2000)."], "caution": "Some of these results are doubtful; see the notes after them.", "this_stack": {"electron_barrier_ev": 2.312, "hole_barrier_ev": 3.221, "r2scan_gap_at_one_k_point_ev": 0.646}, "mean_of_all_stacks": {"electron_barrier_ev": 2.338, "hole_barrier_ev": 3.195, "percent_with_a_gap": 90.0}, "partly_crystallised": false, "strongest_bragg_peak_of_the_cations": 0.279, "mean_atom_of_the_channel_faces": {"bonds_to_insulator_anions": 2.062, "bonds_to_insulator_cations": 0.0, "bonds_along_the_face": 0.0, "share_with_under_four_bonds": 0.0}, "largest_force_left_ev_angstrom": 0.534, "quench_ps": 14.1, "structure_from_learned_potential": {"lattice_angstrom": [[11.592, 0.0, 0.0], [0.0, 11.592, 0.0], [0.0, 0.0, 33.1]], "sites_fractional": [["Ge", 0.0231, 0.0099, 0.4373], ["Ge", 0.1988, 0.2312, 0.4483], ["Ge", 0.0253, 0.5235, 0.4377], ["Ge", 0.2152, 0.7463, 0.4499], ["Ge", 0.5337, 0.0233, 0.4453], ["Ge", 0.7282, 0.2467, 0.4341], ["Ge", 0.5326, 0.5113, 0.4396], ["Ge", 0.7111, 0.7494, 0.4418], ["Ge", 0.1246, 0.3784, 0.3964], ["Sn", 0.3708, 0.1336, 0.4045], ["Ge", 0.1262, 0.8674, 0.3954], ["Sn", 0.3686, 0.6327, 0.4042], ["Ge", 0.6215, 0.3791, 0.3901], ["Sn", 0.876, 0.1255, 0.3944], ["Ge", 0.613, 0.881, 0.3948], ["Sn", 0.8703, 0.6384, 0.3988], ["Ge", 0.0053, 0.257, 0.3502], ["Ge", 0.2518, 0.998, 0.3536], ["Ge", 0.0021, 0.7538, 0.3504], ["Ge", 0.2515, 0.4996, 0.3534], ["Ge", 0.4973, 0.2505, 0.3512], ["Ge", 0.7438, 0.9951, 0.3508], ["Ge", 0.4961, 0.7506, 0.3522], ["Ge", 0.7513, 0.5017, 0.3505], ["Ge", 0.125, 0.125, 0.3079], ["Ge", 0.375, 0.375, 0.3079], ["Ge", 0.125, 0.625, 0.3079], ["Ge", 0.375, 0.875, 0.3079], ["Ge", 0.625, 0.125, 0.3079], ["Ge", 0.875, 0.375, 0.3079], ["Ge", 0.625, 0.625, 0.3079], ["Ge", 0.875, 0.875, 0.3079], ["Ge", 0.0041, 0.9959, 0.2656], ["Ge", 0.2459, 0.2541, 0.2656], ["Ge", 0.0041, 0.4959, 0.2656], ["Ge", 0.2459, 0.7541, 0.2656], ["Ge", 0.5041, 0.9959, 0.2656], ["Ge", 0.7459, 0.2541, 0.2656], ["Ge", 0.5041, 0.4959, 0.2656], ["Ge", 0.7459, 0.7541, 0.2656], ["Ge", 0.125, 0.375, 0.2203], ["Sn", 0.375, 0.125, 0.2203], ["Ge", 0.125, 0.875, 0.2203], ["Sn", 0.375, 0.625, 0.2203], ["Ge", 0.625, 0.375, 0.2203], ["Sn", 0.875, 0.125, 0.2203], ["Ge", 0.625, 0.875, 0.2203], ["Sn", 0.875, 0.625, 0.2203], ["Ge", 0.0041, 0.2541, 0.1751], ["Ge", 0.2459, 0.9959, 0.1751], ["Ge", 0.0041, 0.7541, 0.1751], ["Ge", 0.2459, 0.4959, 0.1751], ["Ge", 0.5041, 0.2541, 0.1751], ["Ge", 0.7459, 0.9959, 0.1751], ["Ge", 0.5041, 0.7541, 0.1751], ["Ge", 0.7459, 0.4959, 0.1751], ["Ge", 0.125, 0.125, 0.1328], ["Ge", 0.375, 0.375, 0.1328], ["Ge", 0.125, 0.625, 0.1328], ["Ge", 0.375, 0.875, 0.1328], ["Ge", 0.625, 0.125, 0.1328], ["Ge", 0.875, 0.375, 0.1328], ["Ge", 0.625, 0.625, 0.1328], ["Ge", 0.875, 0.875, 0.1328], ["Ge", 0.0083, 0.9931, 0.0869], ["Ge", 0.2392, 0.2565, 0.0875], ["Ge", 0.9924, 0.5056, 0.0899], ["Ge", 0.2559, 0.7435, 0.0878], ["Ge", 0.493, 0.0065, 0.0889], ["Ge", 0.7592, 0.2399, 0.0903], ["Ge", 0.5078, 0.4923, 0.0911], ["Ge", 0.7413, 0.7605, 0.0874], ["Ge", 0.1068, 0.3811, 0.0453], ["Sn", 0.3544, 0.1231, 0.0372], ["Ge", 0.1305, 0.8648, 0.0432], ["Sn", 0.3899, 0.6115, 0.0397], ["Ge", 0.629, 0.3617, 0.0519], ["Sn", 0.8859, 0.1213, 0.0372], ["Ge", 0.6164, 0.8867, 0.0435], ["Sn", 0.864, 0.6282, 0.0398], ["Ge", 0.974, 0.2923, 0.9918], ["Ge", 0.2769, 0.9445, 0.9951], ["Ge", 0.0285, 0.7268, 0.9968], ["Ge", 0.22, 0.5063, 0.0007], ["Ge", 0.5153, 0.2484, 0.0031], ["Ge", 0.7121, 0.0296, 0.9963], ["Ge", 0.5053, 0.7639, 0.9949], ["Ge", 0.7481, 0.4638, 0.0021], ["O", 0.3854, 0.4067, 0.8872], ["Ta", 0.3439, 0.635, 0.7167], ["Zr", 0.9289, 0.794, 0.8101], ["Zr", 0.2874, 0.0742, 0.6128], ["O", 0.3783, 0.1094, 0.8443], ["O", 0.7115, 0.1693, 0.86], ["O", 0.4689, 0.3288, 0.9601], ["Zr", 0.3249, 0.8909, 0.7651], ["Ta", 0.429, 0.696, 0.6093], ["O", 0.8017, 0.6654, 0.9046], ["O", 0.5878, 0.5729, 0.89], ["O", 0.5647, 0.744, 0.8465], ["O", 0.5363, 0.4438, 0.4879], ["O", 0.8174, 0.9848, 0.867], ["Ta", 0.98, 0.0001, 0.8827], ["Zr", 0.1743, 0.8112, 0.5562], ["Ta", 0.5507, 0.0939, 0.543], ["O", 0.5316, 0.1172, 0.9127], ["O", 0.1571, 0.3717, 0.8713], ["Ta", 0.0615, 0.1109, 0.5366], ["O", 0.0913, 0.3758, 0.7497], ["O", 0.0686, 0.9661, 0.5661], ["Zr", 0.4276, 0.1584, 0.7844], ["O", 0.7477, 0.3178, 0.4821], ["O", 0.2662, 0.6878, 0.5878], ["O", 0.8535, 0.379, 0.9754], ["O", 0.4817, 0.767, 0.5556], ["O", 0.9427, 0.1674, 0.7649], ["Zr", 0.7194, 0.6374, 0.8517], ["Zr", 0.9756, 0.3489, 0.8845], ["O", 0.0029, 0.0352, 0.9363], ["Zr", 0.22, 0.3173, 0.7153], ["O", 0.5035, 0.6315, 0.7083], ["Ta", 0.5682, 0.7881, 0.701], ["O", 0.4753, 0.9709, 0.7864], ["O", 0.0905, 0.7313, 0.791], ["Ta", 0.5218, 0.4632, 0.928], ["O", 0.7722, 0.2755, 0.7967], ["O", 0.9791, 0.8991, 0.6848], ["O", 0.1397, 0.1818, 0.809], ["O", 0.5057, 0.7961, 0.6433], ["O", 0.4315, 0.1174, 0.5763], ["O", 0.5218, 0.267, 0.8243], ["O", 0.1033, 0.4848, 0.634], ["Ta", 0.9627, 0.667, 0.8975], ["O", 0.1254, 0.1179, 0.4215], ["O", 0.6032, 0.9565, 0.6931], ["Zr", 0.2456, 0.5076, 0.8989], ["O", 0.4173, 0.0943, 0.6564], ["O", 0.521, 0.9852, 0.4983], ["O", 0.6763, 0.165, 0.646], ["O", 0.9441, 0.2775, 0.6234], ["O", 0.9915, 0.6594, 0.6788], ["O", 0.531, 0.5788, 0.6044], ["Ta", 0.1012, 0.0799, 0.768], ["O", 0.0309, 0.2644, 0.9404], ["Ta", 0.6253, 0.338, 0.5187], ["O", 0.9047, 0.6394, 0.8393], ["O", 0.7282, 0.9879, 0.9449], ["O", 0.7143, 0.0034, 0.7898], ["O", 0.2259, 0.4413, 0.953], ["O", 0.2846, 0.0632, 0.7683], ["Ta", 0.0964, 0.329, 0.6137], ["O", 0.3113, 0.2908, 0.7682], ["O", 0.2333, 0.9796, 0.9443], ["O", 0.2279, 0.8142, 0.4969], ["Ta", 0.6155, 0.8842, 0.806], ["O", 0.179, 0.1611, 0.9931], ["O", 0.9231, 0.1718, 0.5504], ["O", 0.7544, 0.7873, 0.8172], ["O", 0.6289, 0.1562, 0.9868], ["O", 0.0984, 0.3953, 0.5619], ["O", 0.133, 0.163, 0.7214], ["Zr", 0.1688, 0.3563, 0.8095], ["O", 0.6402, 0.4964, 0.9657], ["O", 0.0207, 0.0144, 0.49], ["O", 0.6513, 0.4173, 0.5656], ["O", 0.3476, 0.6449, 0.8637], ["O", 0.1509, 0.207, 0.4984], ["O", 0.9727, 0.9783, 0.8041], ["Ta", 0.5595, 0.1037, 0.6809], ["O", 0.1901, 0.704, 0.7018], ["O", 0.9872, 0.8316, 0.8701], ["O", 0.1447, 0.0309, 0.6467], ["O", 0.2968, 0.4824, 0.7161], ["Ta", 0.2217, 0.6805, 0.8233], ["O", 0.7783, 0.5298, 0.6502], ["O", 0.8577, 0.5263, 0.565], ["O", 0.5112, 0.2229, 0.5087], ["O", 0.3979, 0.8541, 0.8986], ["O", 0.1441, 0.9189, 0.7483], ["O", 0.7145, 0.7234, 0.5748], ["O", 0.9697, 0.468, 0.4824], ["O", 0.1401, 0.0231, 0.8729], ["Ta", 0.1528, 0.1317, 0.9408], ["O", 0.9525, 0.1607, 0.8633], ["Zr", 0.9168, 0.3473, 0.7675], ["Zr", 0.715, 0.555, 0.5973], ["Ta", 0.6674, 0.0455, 0.8946], ["Ta", 0.0209, 0.943, 0.6334], ["O", 0.5914, 0.7961, 0.7587], ["Ta", 0.629, 0.8193, 0.5437], ["Zr", 0.3034, 0.9754, 0.8733], ["O", 0.5866, 0.9525, 0.86], ["O", 0.885, 0.0267, 0.6175], ["Zr", 0.0039, 0.5249, 0.5381], ["O", 0.8105, 0.376, 0.874], ["O", 0.2259, 0.5221, 0.8111], ["O", 0.3699, 0.8302, 0.9844], ["O", 0.2121, 0.2864, 0.653], ["O", 0.7133, 0.7304, 0.6892], ["O", 0.4049, 0.5831, 0.9334], ["O", 0.3325, 0.6343, 0.6547], ["Zr", 0.1526, 0.6471, 0.6429], ["O", 0.9959, 0.5099, 0.9088], ["O", 0.3186, 0.6985, 0.7715], ["Zr", 0.8383, 0.6097, 0.6993], ["O", 0.8982, 0.7376, 0.7497], ["O", 0.1422, 0.6307, 0.9846], ["O", 0.3935, 0.827, 0.7144], ["O", 0.0815, 0.7953, 0.6173], ["O", 0.5911, 0.3442, 0.8931], ["O", 0.6817, 0.193, 0.5564], ["O", 0.9909, 0.7543, 0.9461], ["O", 0.0637, 0.6809, 0.5445], ["Zr", 0.4365, 0.2367, 0.8844], ["Zr", 0.8368, 0.1073, 0.8142], ["O", 0.1598, 0.1795, 0.582], ["O", 0.2811, 0.183, 0.9114], ["O", 0.2886, 0.9288, 0.5862], ["O", 0.6447, 0.9663, 0.5662], ["O", 0.5585, 0.751, 0.9452], ["O", 0.9912, 0.3814, 0.8204], ["O", 0.6786, 0.4906, 0.8202], ["O", 0.276, 0.856, 0.8271], ["Ta", 0.4739, 0.7122, 0.8957], ["Zr", 0.8134, 0.1723, 0.6039], ["O", 0.1303, 0.62, 0.4589], ["Zr", 0.0472, 0.7832, 0.7246], ["O", 0.8514, 0.4691, 0.7341], ["O", 0.1337, 0.6509, 0.8728], ["O", 0.5237, 0.1723, 0.7306], ["Ta", 0.6782, 0.3411, 0.8415], ["O", 0.653, 0.119, 0.4495], ["O", 0.6348, 0.6199, 0.4504], ["O", 0.6986, 0.8076, 0.4918]]}, "structure_after_r2scan": {"lattice_angstrom": [[11.592, 0.0, 0.0], [0.0, 11.592, 0.0], [0.0, 0.0, 33.1]], "sites_fractional": [["Ge", 0.0281, 0.0067, 0.4361], ["Ge", 0.2051, 0.2299, 0.4436], ["Ge", 0.025, 0.5229, 0.4397], ["Ge", 0.2218, 0.7364, 0.4458], ["Ge", 0.5414, 0.0195, 0.4401], ["Ge", 0.7298, 0.2423, 0.4354], ["Ge", 0.5373, 0.5097, 0.4399], ["Ge", 0.7144, 0.7432, 0.4395], ["Ge", 0.1206, 0.379, 0.3969], ["Sn", 0.3774, 0.1327, 0.4033], ["Ge", 0.1276, 0.8631, 0.395], ["Sn", 0.3754, 0.6256, 0.4027], ["Ge", 0.6261, 0.3767, 0.3914], ["Sn", 0.8778, 0.1236, 0.396], ["Ge", 0.6198, 0.8752, 0.3927], ["Sn", 0.8747, 0.6348, 0.3985], ["Ge", 0.0046, 0.2549, 0.3503], ["Ge", 0.2521, 0.9976, 0.3534], ["Ge", 0.0021, 0.7537, 0.3494], ["Ge", 0.2495, 0.4976, 0.3527], ["Ge", 0.4998, 0.253, 0.3505], ["Ge", 0.7465, 0.9963, 0.3501], ["Ge", 0.4974, 0.7496, 0.3507], ["Ge", 0.7518, 0.5005, 0.3503], ["Ge", 0.125, 0.125, 0.3079], ["Ge", 0.375, 0.375, 0.3079], ["Ge", 0.125, 0.625, 0.3079], ["Ge", 0.375, 0.875, 0.3079], ["Ge", 0.625, 0.125, 0.3079], ["Ge", 0.875, 0.375, 0.3079], ["Ge", 0.625, 0.625, 0.3079], ["Ge", 0.875, 0.875, 0.3079], ["Ge", 0.0041, 0.9959, 0.2656], ["Ge", 0.2459, 0.2541, 0.2656], ["Ge", 0.0041, 0.4959, 0.2656], ["Ge", 0.2459, 0.7541, 0.2656], ["Ge", 0.5041, 0.9959, 0.2656], ["Ge", 0.7459, 0.2541, 0.2656], ["Ge", 0.5041, 0.4959, 0.2656], ["Ge", 0.7459, 0.7541, 0.2656], ["Ge", 0.125, 0.375, 0.2203], ["Sn", 0.375, 0.125, 0.2203], ["Ge", 0.125, 0.875, 0.2203], ["Sn", 0.375, 0.625, 0.2203], ["Ge", 0.625, 0.375, 0.2203], ["Sn", 0.875, 0.125, 0.2203], ["Ge", 0.625, 0.875, 0.2203], ["Sn", 0.875, 0.625, 0.2203], ["Ge", 0.0041, 0.2541, 0.1751], ["Ge", 0.2459, 0.9959, 0.1751], ["Ge", 0.0041, 0.7541, 0.1751], ["Ge", 0.2459, 0.4959, 0.1751], ["Ge", 0.5041, 0.2541, 0.1751], ["Ge", 0.7459, 0.9959, 0.1751], ["Ge", 0.5041, 0.7541, 0.1751], ["Ge", 0.7459, 0.4959, 0.1751], ["Ge", 0.125, 0.125, 0.1328], ["Ge", 0.375, 0.375, 0.1328], ["Ge", 0.125, 0.625, 0.1328], ["Ge", 0.375, 0.875, 0.1328], ["Ge", 0.625, 0.125, 0.1328], ["Ge", 0.875, 0.375, 0.1328], ["Ge", 0.625, 0.625, 0.1328], ["Ge", 0.875, 0.875, 0.1328], ["Ge", 0.0066, 0.995, 0.0887], ["Ge", 0.239, 0.2574, 0.0891], ["Ge", 0.994, 0.5049, 0.0899], ["Ge", 0.2574, 0.7404, 0.089], ["Ge", 0.4988, 0.0035, 0.0898], ["Ge", 0.7595, 0.2395, 0.0905], ["Ge", 0.5088, 0.4929, 0.0915], ["Ge", 0.7435, 0.7592, 0.0877], ["Ge", 0.1121, 0.3812, 0.0462], ["Sn", 0.3655, 0.1293, 0.0425], ["Ge", 0.126, 0.8622, 0.0486], ["Sn", 0.3951, 0.6129, 0.039], ["Ge", 0.632, 0.3644, 0.0526], ["Sn", 0.8887, 0.1222, 0.0372], ["Ge", 0.6214, 0.8862, 0.0437], ["Sn", 0.8645, 0.6276, 0.0392], ["Ge", 0.9867, 0.2869, 0.9935], ["Ge", 0.2711, 0.9529, 0.0071], ["Ge", 0.0306, 0.7294, 0.9986], ["Ge", 0.2234, 0.5087, 0.0031], ["Ge", 0.5228, 0.2483, 0.0045], ["Ge", 0.7185, 0.028, 0.9976], ["Ge", 0.4998, 0.774, 0.9959], ["Ge", 0.7538, 0.4596, 0.0029], ["O", 0.3888, 0.4044, 0.8907], ["Ta", 0.345, 0.6191, 0.7101], ["Zr", 0.9298, 0.7837, 0.808], ["Zr", 0.2854, 0.0339, 0.6051], ["O", 0.3812, 0.1475, 0.8473], ["O", 0.7231, 0.1662, 0.858], ["O", 0.4774, 0.3223, 0.9592], ["Zr", 0.3473, 0.8717, 0.7612], ["Ta", 0.4162, 0.707, 0.6025], ["O", 0.8066, 0.6665, 0.9032], ["O", 0.5899, 0.5815, 0.8908], ["O", 0.563, 0.7418, 0.8447], ["O", 0.5359, 0.4426, 0.4884], ["O", 0.833, 0.9819, 0.8647], ["Ta", 0.0007, 0.9943, 0.8762], ["Zr", 0.1809, 0.7954, 0.5504], ["Ta", 0.5469, 0.0825, 0.5359], ["O", 0.5515, 0.1167, 0.9123], ["O", 0.1661, 0.3645, 0.8709], ["Ta", 0.0797, 0.1129, 0.5324], ["O", 0.103, 0.3665, 0.748], ["O", 0.1421, 0.9768, 0.5595], ["Zr", 0.4383, 0.1662, 0.7848], ["O", 0.7473, 0.3171, 0.4829], ["O", 0.2575, 0.6618, 0.5811], ["O", 0.8613, 0.373, 0.9794], ["O", 0.4841, 0.7696, 0.5486], ["O", 0.9555, 0.1592, 0.7628], ["Zr", 0.72, 0.636, 0.8507], ["Zr", 0.9814, 0.3427, 0.8827], ["O", 0.0055, 0.033, 0.9298], ["Zr", 0.2255, 0.3073, 0.7132], ["O", 0.5065, 0.6255, 0.706], ["Ta", 0.5587, 0.7841, 0.6971], ["O", 0.4698, 0.9763, 0.8012], ["O", 0.092, 0.7166, 0.7893], ["Ta", 0.5283, 0.4675, 0.9266], ["O", 0.7903, 0.2739, 0.7958], ["O", 0.9873, 0.898, 0.6903], ["O", 0.143, 0.1727, 0.8079], ["O", 0.5146, 0.7827, 0.6403], ["O", 0.4163, 0.0798, 0.5656], ["O", 0.5538, 0.2676, 0.8106], ["O", 0.078, 0.4935, 0.6158], ["Ta", 0.9676, 0.6617, 0.8958], ["O", 0.1311, 0.1127, 0.4206], ["O", 0.5901, 0.9533, 0.6894], ["Zr", 0.2463, 0.5049, 0.8977], ["O", 0.4102, 0.0859, 0.6472], ["O", 0.5204, 0.9749, 0.4926], ["O", 0.6749, 0.1518, 0.642], ["O", 0.9301, 0.266, 0.6199], ["O", 0.984, 0.6612, 0.6743], ["O", 0.5167, 0.5868, 0.5958], ["Ta", 0.1149, 0.0647, 0.7676], ["O", 0.0239, 0.2619, 0.9397], ["Ta", 0.6228, 0.3345, 0.5189], ["O", 0.9039, 0.6341, 0.8374], ["O", 0.7407, 0.9899, 0.9461], ["O", 0.7171, 0.999, 0.7893], ["O", 0.2148, 0.4581, 0.9533], ["O", 0.2864, 0.0378, 0.7813], ["Ta", 0.0808, 0.3186, 0.6078], ["O", 0.3169, 0.2815, 0.7692], ["O", 0.2043, 0.9795, 0.9603], ["O", 0.2397, 0.8007, 0.4937], ["Ta", 0.6168, 0.8824, 0.8063], ["O", 0.1459, 0.1799, 0.9981], ["O", 0.9329, 0.1478, 0.5491], ["O", 0.7514, 0.7771, 0.8113], ["O", 0.635, 0.1541, 0.9895], ["O", 0.0769, 0.3704, 0.5541], ["O", 0.1597, 0.1442, 0.7216], ["Zr", 0.1792, 0.3437, 0.8092], ["O", 0.6463, 0.4909, 0.9655], ["O", 0.034, 0.0085, 0.4895], ["O", 0.6434, 0.4071, 0.5676], ["O", 0.3464, 0.6422, 0.8647], ["O", 0.1641, 0.2095, 0.4954], ["O", 0.9861, 0.9691, 0.8031], ["Ta", 0.5492, 0.0983, 0.6747], ["O", 0.1796, 0.6645, 0.699], ["O", 0.9932, 0.8224, 0.8679], ["O", 0.1506, 0.0217, 0.6452], ["O", 0.3163, 0.4625, 0.7117], ["Ta", 0.2271, 0.6655, 0.8192], ["O", 0.756, 0.5445, 0.6501], ["O", 0.8464, 0.524, 0.5656], ["O", 0.5051, 0.2228, 0.509], ["O", 0.3958, 0.8656, 0.8893], ["O", 0.1634, 0.9016, 0.7456], ["O", 0.712, 0.7225, 0.5723], ["O", 0.9657, 0.4795, 0.4856], ["O", 0.1655, 0.0041, 0.8698], ["Ta", 0.1462, 0.1267, 0.9467], ["O", 0.9673, 0.1555, 0.859], ["Zr", 0.9286, 0.3421, 0.7646], ["Zr", 0.6992, 0.5558, 0.5954], ["Ta", 0.6867, 0.0429, 0.8942], ["Ta", 0.0218, 0.9338, 0.6385], ["O", 0.5457, 0.8185, 0.758], ["Ta", 0.6335, 0.8171, 0.5386], ["Zr", 0.3248, 0.9769, 0.8503], ["O", 0.6087, 0.941, 0.8625], ["O", 0.8919, 0.0107, 0.6163], ["Zr", 0.9971, 0.5244, 0.5426], ["O", 0.8187, 0.369, 0.8734], ["O", 0.2446, 0.5074, 0.8096], ["O", 0.3726, 0.8544, 0.9889], ["O", 0.178, 0.3135, 0.6544], ["O", 0.7105, 0.7371, 0.6988], ["O", 0.4101, 0.5849, 0.9338], ["O", 0.327, 0.6369, 0.6494], ["Zr", 0.1432, 0.6383, 0.6369], ["O", 0.9993, 0.5047, 0.9073], ["O", 0.3179, 0.6824, 0.7645], ["Zr", 0.8356, 0.6105, 0.6984], ["O", 0.9069, 0.7295, 0.7481], ["O", 0.1574, 0.6463, 0.9991], ["O", 0.3799, 0.812, 0.7055], ["O", 0.0819, 0.7972, 0.6152], ["O", 0.5912, 0.3481, 0.8895], ["O", 0.6793, 0.1833, 0.553], ["O", 0.007, 0.7358, 0.9458], ["O", 0.0528, 0.6881, 0.5426], ["Zr", 0.4307, 0.2329, 0.8981], ["Zr", 0.8466, 0.1046, 0.8117], ["O", 0.1613, 0.1813, 0.5839], ["O", 0.2833, 0.1825, 0.9238], ["O", 0.3156, 0.8696, 0.5953], ["O", 0.6486, 0.9644, 0.5617], ["O", 0.5446, 0.7647, 0.9447], ["O", 0.0026, 0.3757, 0.8181], ["O", 0.6839, 0.4894, 0.8211], ["O", 0.2882, 0.8281, 0.8186], ["Ta", 0.4698, 0.7203, 0.8941], ["Zr", 0.8099, 0.1532, 0.5984], ["O", 0.139, 0.612, 0.458], ["Zr", 0.0602, 0.7663, 0.7249], ["O", 0.8638, 0.4677, 0.7316], ["O", 0.1339, 0.6383, 0.8678], ["O", 0.5059, 0.1596, 0.725], ["Ta", 0.6845, 0.3357, 0.8393], ["O", 0.6553, 0.1159, 0.4536], ["O", 0.6298, 0.6238, 0.4546], ["O", 0.7137, 0.8099, 0.4883]]}, "definitions": "The barrier for holes is the channel's valence edge less the insulator's, and that for electrons is the insulator's conduction edge less the channel's. By our own rule, the glass's valence edge passes over one filled level for every 20 anions, which in oxides usually puts it 0.2 to 0.7 eV under the highest, and with nitrogen can put it further. Its conduction edge passes over up to as many empty levels that are spread over fewer than ten atoms.", "notes_on_the_results": {"caveats": ["The channel has next to no gap in this calculation, and any that the real one has would lower the barrier for electrons."]}, "run_times": ["r²SCAN and HSE06 on the channel's crystal in our DFT code (8 atoms): 55 s on 16 vCPUs (Intel Xeon).", "melt, quench and vibrations of the glass with PET-MAD, 6 runs (104 atoms): 978 to 2,252 s each on 4 vCPUs (AMD EPYC, Intel Xeon).", "r²SCAN relaxation of the glass in our DFT code, 6 runs (104 atoms): 138 to 628 s each on 16 vCPUs (AMD EPYC, Intel Xeon).", "levels of the glass in our DFT code, once with HSE06 and twice with dielectric-dependent PBE0, 6 runs (104 atoms): 210 to 450 s each on 16 vCPUs (AMD EPYC).", "melt and quench of the insulator on the channel with PET-MAD, 10 runs (234 atoms): 643 to 1,625 s each on 16 vCPUs (AMD EPYC, Intel Xeon).", "r²SCAN relaxation of the stack in our DFT code, 10 runs (234 atoms): 294 to 571 s each on 16 vCPUs (AMD EPYC, Intel Xeon)."]}